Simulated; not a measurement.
{"formula": "SiO2", "space_group": "P2_13", "property": "relaxed structure and formation energy", "method": {"name": "r²SCAN", "program": "dft", "known_error": "On oxides and halides in our tests, it missed measured formation enthalpies by 0.07 eV per atom and volumes by 1% on average. Its competing phases and elements may have used any of our builds. Put on one zero, their energies agreed within 0.13 meV per atom in nine of ten, but about one magnetic run in fifty ended in another state."}, "notes": ["A learned potential took the relaxation's first steps, and DFT finished it. No distortion of lower symmetry was looked for, except any that an order of spins or orbitals brings, so the crystal may be unstable against one.", "The hull is built from a list of measured and predicted phases of these elements, in the same method. Most of those were relaxed by a learned potential and then loosely by DFT, which in a few left the potential's cell as it was.", "A label such as Si1 counts that element's sites, in the structure's order.", "The formation energy is relative to diamond Si and O₂ molecules.", "The gap in r²SCAN is typically 20 to 30% too narrow, by our tests."], "structure": {"cell": {"a": 7.095}, "sites": [["Si", "4a", 0.0214, 0.0214, 0.0214], ["Si", "4a", 0.2823, 0.2823, 0.2823], ["O", "4a", 0.1517, 0.1517, 0.1517], ["O", "12b", 0.0412, 0.6393, 0.6627]], "relaxed_in": "r²SCAN", "before_relaxation": {"source": "a calculated one from the Alexandria database", "space_group": "P2_13", "cell": {"a": 7.239}, "sites": [["Si", "4a", 0.0182, 0.0182, 0.0182], ["Si", "4a", 0.2758, 0.2758, 0.2758], ["O", "4a", 0.1469, 0.1469, 0.1469], ["O", "12b", 0.0544, 0.6396, 0.6561]]}}, "values": {"formation_energy_eV_per_atom": -3.01, "energy_above_hull_meV_per_atom": 11, "cohesive_energy_eV_per_atom": 6.46, "band_gap_eV": 6.41, "gap_is_direct": true, "least_direct_gap_eV": 6.41, "density_g_per_cm3": 2.24, "volume_Å3_per_atom": 14.88, "magnetic_order": "none", "dimensions_of_bonding": 3, "is_polar": false, "nearest_neighbours_Å": {"Si–O": 1.6}, "neighbours": {"Si1": "4 O (1 at 1.60 and 3 at 1.61 Å) [SiO₄ tetrahedron]", "Si2": "4 O (1 at 1.60 and 3 at 1.61 Å) [SiO₄ tetrahedron]", "O1": "2 Si at 1.60 Å (180° apart)", "O2": "2 Si at 1.61 Å (145° apart)"}, "shortest_distances_of_other_pairs_Å": {"Si–Si": 3.08}, "lowest_mixture_of_other_formulas": [{"formula": "Si6O13", "space_group": "C2/m", "share_of_atoms": 0.745, "formation_energy_eV_per_atom": -2.693, "structure_is_from": "the Materials Project"}, {"formula": "Si5O8", "space_group": "P1", "share_of_atoms": 0.255, "formation_energy_eV_per_atom": -2.453, "structure_is_from": "the Materials Project"}], "energy_above_that_mixture_meV_per_atom": -378}, "measured": ["Measured on SiO2 (phase not stated): band gap 9.0 eV (300 K).", "Measured on SiO2 (quartz, P3121): band gap 9.0 eV (approximate).", "Measured on SiO2 (phase not stated): cohesive energy 1864.9 kJ/mol (enthalpy of atomisation at 298 K).", "Measured on SiO2 (amorphous, silica glass): cohesive energy 6.42 eV per atom (mean atomisation enthalpy).", "Measured on SiO2 (α-quartz, P3121): cohesive energy 6.41 eV per atom.", "Measured on SiO2 (amorphous, fused quartz fiber): density 2.2 g/cm³.", "Measured on SiO2 (hexagonal): density 2650 kg/m³ (298 K).", "Measured on SiO2 (tridymite, orthorhombic): density 2.27 g/cm³.", "Measured on SiO2 (cristobalite): formation enthalpy -909.5 kJ/mol (298 K, marked uncertain).", "Measured on SiO2 (alpha quartz, P3121): formation enthalpy -910.94 kJ/mol, or -3.1471 eV/atom.", "Measured on SiO2 (α-quartz): formation enthalpy -910.7 kJ/mol, or -3.146 eV/atom (298 K, assessed for consistency with phase equilibria).", "Measured on SiO2 (P42/mnm): optical gap 8.75 eV (single crystal, 290 K, optical absorption threshold).", "Measured: volume 15.29 Å³/atom (diffraction)."], "notes_on_the_results": {"notes": ["Through its 4 O, each Si shares corners with 4 Si (Si–O–Si 145 to 180°).", "The crystal lies 11 meV per atom above another structure of this formula, a measured one (COD 9005017) in space group P3_221. That structure has a formation energy of −3.021 eV per atom and 12.6 Å³ per atom, and is listed with 9 atoms in its primitive cell. On its own mesh of k-points, that structure's gap is 6.6 eV in r²SCAN.", "No moments survive from a start with parallel spins.", "The band gap is direct, at Γ. The valence bands are as high at R, to within 0.01 eV."]}, "run_times": {"relaxation_and_ground_state": ["The learned potential PET-MAD, first guess at the structure, which DFT may not use (24 atoms): 14 s on 4 vCPUs (Intel Xeon).", "r²SCAN single point, 2 runs (24 atoms): 16 s (32 k-points, spin-polarised) and 17 s (108 k-points) on 4 vCPUs (Intel Xeon).", "r²SCAN relaxation (24 atoms, 32 k-points, 4 steps): 18 s on 4 vCPUs (Intel Xeon).", "r²SCAN single point with band energies, 2 runs (24 atoms, 32 k-points): 14 s (bands at 16 k-points) and 15 s (bands at 9 k-points) on 4 vCPUs (Intel Xeon).", "Together these used 6.3 vCPU-minutes."]}}